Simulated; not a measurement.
{"material": "amorphous SiO₂/largely crystalline HfO₂ with an oxide layer of 50% Nb and 50% Sc", "family": "dipole layers between amorphous silica and largely crystalline hafnia", "design": {"dopant": "Sc", "codopant": "Nb", "share": 50}, "added_cations_1e14_per_cm2": {"Nb": 3.63, "Sc": 3.63}, "method": "Learned potentials made this structure. NEP89 quenched the two films, and PET-MAD relaxed them, and then, with every mass set to 25 u, melted the middle of the stack at 5000 K, held it at 3200 K for 4.5 ps, cooled it to 1400 K in 9 ps and then to 100 K, and relaxed it. r²SCAN at 500 eV (PAW, Γ point, dipole correction) then relaxed it for up to 12 steps, towards 0.12 eV/Å. Atoms tagged 0 stayed where the potentials put them, and those tagged 2 moved as one body. The undoped stacks' and crystalline oxides' values were calculated beforehand in the DFT code, with the same PAW files. A threshold shift is the vacuum step of a blank, which is the same stack with a layer of HfO₂, less this stack's.", "check_against_measurements": "This method missed its check: for six elements, differences between mean shifts were 0.32 V off, where 0.25 was allowed and predicting no change gives 0.44. That supports a large change's direction, and not its size. The other quantities are unchecked. No measured shift was compared for Nb. Measured with Sc alone, in other stacks: −0.05 V for a whole film of its oxide, with fixed charge taken out (Adachi et al., ECS Transactions 11(4), 157, 2007).", "limits": "There is no silicon channel, gate metal or fixed charge, and the layer was put at the interface by hand. The potentials have no explicit long-range electrostatics. PET-MAD's energies favour large dipoles more than r²SCAN's do, so it probably exaggerates differences between layers. The slab's free faces can set its gap. The melt's height is fixed by an assumed volume for each oxide, which the added thickness mostly repeats.", "note": "This is one small glass. Its step scatters from glass to glass by 0.6 to 1.2 V, depending on the layer, so only the mean of many is a prediction. A state's shares are as the DFT code divides it among the atoms, and another division would give other shares.", "zero_of_the_shifts": "The blank only adds HfO₂ to HfO₂, which should shift nothing, yet its vacuum step lies 0.26 ± 0.05 V from that of the stack with no layer, for an unknown cause. So the zero of these shifts is unsure by about that much, and those from the blank were mostly more negative than the measured ones. This layer's mean shift is negative from the blank and positive from the stack with no layer, so the calculation doesn't show which way it moves a threshold.", "threshold_shift_of_all_cells_V": {"mean": -0.1, "standard_error": 0.065, "cells": 128, "mean_from_the_stack_with_no_layer": 0.164}, "r2SCAN": {"vacuum_step_hafnia_less_silica_eV": -2.08, "slab_gap_eV": 3.237, "highest_filled_state_shares": {"Si": 0.01, "O": 0.95, "Hf": 0.02, "Sc": 0.01, "Nb": 0.01}, "lowest_empty_state_shares": {"Si": 0.0, "O": 0.34, "Hf": 0.07, "Sc": 0.03, "Nb": 0.56}, "threshold_shift_V": 0.537, "largest_force_left_eV_per_angstrom": 0.687, "dopants": {"Nb": {"effective_coordination_number": 4.51, "oxygen_bond_angstrom": 1.922, "share_of_its_oxygens_on_Si": 0.1, "share_of_its_oxygens_on_Hf": 0.85}, "Sc": {"effective_coordination_number": 4.73, "oxygen_bond_angstrom": 2.069, "share_of_its_oxygens_on_Si": 0.4, "share_of_its_oxygens_on_Hf": 0.65}}, "Si_O_Si_bridges": 42, "oxygens_on_one_Si": 12, "O_O_bonds": 0}, "structure_from_the_learned_potentials": {"cell_angstrom": [10.5, 10.5, 29.0], "elements": "Si O Si Si Si O O O O Si O O Si O O O O O Si O O Si O O Si Si O Si O Si O O O O Si O O Si O Si O O O Si Si O Si Si Si O Si O O O Si O O O O O O O O Si O O O O O Si O O Hf O Hf O O O O O O Hf O O O Hf Hf O Hf O O Hf Hf Hf O O Hf O Hf O O Hf Hf Hf O Hf O O O Hf O O Hf Hf Hf O O O O O O Hf O O Hf O O O O O O O O O O Hf O O Hf Hf O O O O O O Sc O Nb Sc O Sc O Nb O O Nb O O O O Sc O O O O Nb O", "tags": "000010011100010000011100110110011101101110000110110000111001101111001000221212122212212122222111211121122122221122122121122111222221111112111111111111111111111111111111", "positions_angstrom": [[8.664, 9.329, 6.154], [10.185, 8.838, 6.093], [7.684, 6.596, 6.007], [7.259, 2.282, 8.433], [8.896, 8.632, 11.066], [2.057, 10.131, 6.075], [5.978, 1.662, 7.639], [2.589, 5.564, 11.097], [0.234, 5.86, 12.358], [2.773, 2.363, 9.011], [9.453, 3.037, 5.16], [3.985, 9.291, 7.55], [4.941, 5.082, 6.18], [10.338, 0.081, 9.255], [10.035, 4.465, 7.409], [1.264, 8.725, 8.139], [8.048, 9.364, 7.674], [1.68, 3.224, 8.206], [7.469, 8.053, 8.474], [0.725, 1.034, 12.483], [3.551, 7.314, 9.344], [0.864, 2.182, 11.412], [6.226, 5.941, 5.664], [8.746, 0.332, 5.544], [5.241, 4.355, 9.111], [3.868, 6.41, 10.664], [8.416, 2.32, 7.318], [9.218, 0.842, 10.174], [4.127, 3.194, 9.263], [5.539, 1.998, 6.094], [4.389, 0.881, 5.823], [1.175, 3.598, 12.174], [10.331, 8.223, 10.417], [7.805, 1.282, 9.553], [3.386, 0.126, 6.865], [2.143, 1.968, 10.441], [0.452, 4.888, 9.866], [2.026, 5.938, 6.028], [8.808, 10.224, 11.29], [4.945, 8.882, 11.787], [6.732, 3.696, 9.044], [6.88, 1.986, 5.171], [7.811, 8.13, 5.406], [4.512, 8.522, 8.852], [0.859, 4.606, 8.323], [8.805, 7.948, 12.572], [5.209, 4.612, 14.367], [1.22, 8.806, 6.517], [1.118, 5.015, 11.336], [5.094, 5.383, 10.354], [9.922, 4.499, 5.78], [8.8, 5.603, 5.385], [1.813, 5.718, 7.629], [5.887, 7.891, 8.333], [4.865, 3.426, 16.866], [5.063, 4.787, 16.016], [4.112, 9.944, 12.736], [4.932, 5.23, 7.784], [3.539, 5.602, 5.562], [1.91, 9.658, 10.777], [6.187, 5.791, 13.863], [0.9, 5.006, 5.264], [4.92, 9.359, 10.222], [0.831, 9.305, 9.631], [7.791, 8.049, 10.05], [6.309, 8.706, 12.618], [4.967, 3.49, 5.87], [1.839, 7.519, 5.775], [7.17, 8.24, 15.91], [8.409, 1.913, 5.747], [7.998, 6.759, 7.622], [3.024, 1.074, 8.108], [6.196, 5.248, 22.314], [7.308, 3.498, 22.023], [5.603, 9.517, 16.577], [10.029, 10.496, 21.826], [5.941, 6.695, 17.987], [7.638, 1.749, 23.837], [3.533, 1.165, 19.415], [4.829, 1.746, 23.789], [10.028, 3.491, 21.822], [3.532, 10.496, 23.412], [8.999, 1.096, 14.205], [2.06, 10.495, 22.02], [7.309, 0.001, 22.024], [0.106, 0.054, 19.306], [0.944, 1.746, 22.303], [0.909, 0.346, 17.57], [0.946, 8.746, 22.305], [2.388, 8.747, 23.835], [2.387, 1.748, 23.829], [8.784, 3.496, 23.41], [0.946, 5.244, 22.304], [7.44, 1.872, 18.444], [6.136, 1.682, 20.101], [9.155, 1.478, 19.399], [6.197, 8.75, 22.312], [5.933, 8.695, 20.292], [9.786, 4.821, 16.068], [5.913, 5.457, 20.19], [4.78, 10.499, 21.829], [10.204, 7.203, 19.682], [1.657, 5.295, 17.959], [8.783, 10.498, 23.412], [7.64, 5.247, 23.84], [10.3, 3.3, 19.651], [10.082, 1.747, 23.782], [4.83, 5.247, 23.788], [2.058, 6.996, 22.022], [6.194, 1.749, 22.313], [0.798, 2.316, 15.561], [3.027, 6.385, 18.862], [3.532, 6.995, 23.414], [3.53, 3.496, 23.412], [4.745, 7.162, 19.482], [10.027, 6.995, 21.822], [4.83, 8.746, 23.785], [3.552, 2.638, 16.294], [2.387, 5.246, 23.834], [9.686, 9.201, 15.702], [8.02, 3.774, 19.043], [8.786, 6.996, 23.413], [7.64, 8.752, 23.839], [0.937, 1.694, 20.227], [3.687, 3.007, 19.916], [0.806, 8.811, 20.158], [4.779, 6.996, 21.829], [10.082, 5.244, 23.779], [4.779, 3.496, 21.83], [2.059, 3.498, 22.017], [10.082, 8.741, 23.781], [8.3, 5.903, 17.076], [9.256, 8.833, 18.411], [9.629, 6.698, 15.134], [6.315, 2.668, 16.888], [0.003, 7.372, 13.476], [0.477, 5.34, 20.074], [7.308, 7.0, 22.029], [2.085, 10.184, 12.855], [5.086, 10.414, 19.649], [4.672, 3.788, 18.436], [6.367, 0.147, 18.022], [1.444, 4.95, 15.934], [3.902, 10.03, 15.865], [5.801, 1.386, 12.108], [3.709, 4.554, 13.803], [2.474, 0.783, 16.232], [3.12, 1.598, 13.805], [10.148, 0.797, 15.531], [2.322, 3.454, 14.622], [8.65, 1.38, 16.773], [7.521, 2.177, 15.158], [2.017, 3.643, 19.088], [7.24, 5.531, 18.753], [4.243, 7.416, 11.858], [6.206, 0.422, 14.998], [5.025, 1.171, 13.62], [10.341, 4.011, 17.818], [1.283, 10.417, 14.848], [5.788, 3.043, 14.227], [8.319, 6.621, 19.694], [7.094, 7.482, 13.852], [4.456, 8.952, 18.298], [1.604, 8.34, 13.32], [0.202, 6.78, 17.735], [9.931, 2.226, 10.65], [8.976, 7.926, 16.752], [8.656, 3.771, 15.003]]}, "structure_after_r2SCAN": {"cell_angstrom": [10.5, 10.5, 29.0], "elements": "Si O Si Si Si O O O O Si O O Si O O O O O Si O O Si O O Si Si O Si O Si O O O O Si O O Si O Si O O O Si Si O Si Si Si O Si O O O Si O O O O O O O O Si O O O O O Si O O Hf O Hf O O O O O O Hf O O O Hf Hf O Hf O O Hf Hf Hf O O Hf O Hf O O Hf Hf Hf O Hf O O O Hf O O Hf Hf Hf O O O O O O Hf O O Hf O O O O O O O O O O Hf O O Hf Hf O O O O O O Sc O Nb Sc O Sc O Nb O O Nb O O O O Sc O O O O Nb O", "tags": "000010011100010000011100110110011101101110000110110000111001101111001000221212122212212122222111211121122122221122122121122111222221111112111111111111111111111111111111", "positions_angstrom": [[8.664, 9.329, 6.154], [10.185, 8.838, 6.093], [7.684, 6.596, 6.007], [7.259, 2.282, 8.433], [8.961, 8.656, 10.998], [2.057, 10.131, 6.075], [5.978, 1.662, 7.639], [2.645, 5.423, 10.906], [0.506, 6.082, 12.329], [2.783, 2.373, 9.004], [9.453, 3.037, 5.16], [3.985, 9.291, 7.55], [4.941, 5.082, 6.18], [10.372, 0.153, 9.214], [10.035, 4.465, 7.409], [1.264, 8.725, 8.139], [8.048, 9.364, 7.674], [1.68, 3.224, 8.206], [7.469, 8.053, 8.474], [0.698, 1.088, 12.462], [3.554, 7.304, 9.316], [0.829, 2.236, 11.386], [6.226, 5.941, 5.664], [8.746, 0.332, 5.544], [5.26, 4.344, 9.094], [3.892, 6.366, 10.602], [8.416, 2.32, 7.318], [9.226, 0.871, 10.136], [4.148, 3.181, 9.263], [5.539, 1.998, 6.094], [4.389, 0.881, 5.823], [1.13, 3.662, 12.162], [10.389, 8.278, 10.34], [7.804, 1.272, 9.535], [3.386, 0.126, 6.865], [2.11, 2.014, 10.428], [0.397, 4.899, 9.855], [2.026, 5.938, 6.028], [8.84, 10.241, 11.238], [4.98, 8.765, 11.767], [6.754, 3.7, 9.037], [6.88, 1.986, 5.171], [7.811, 8.13, 5.406], [4.512, 8.522, 8.852], [0.859, 4.606, 8.323], [8.913, 7.948, 12.466], [5.299, 4.53, 13.868], [1.22, 8.806, 6.517], [1.141, 5.077, 11.278], [5.155, 5.382, 10.331], [9.922, 4.499, 5.78], [8.8, 5.603, 5.385], [1.813, 5.718, 7.629], [5.887, 7.891, 8.333], [4.914, 3.416, 16.338], [5.274, 4.746, 15.519], [4.177, 9.823, 12.731], [4.932, 5.23, 7.784], [3.539, 5.602, 5.562], [1.965, 9.745, 10.689], [6.289, 5.636, 13.294], [0.9, 5.006, 5.264], [4.926, 9.314, 10.233], [0.857, 9.372, 9.579], [7.835, 8.037, 10.035], [6.367, 8.566, 12.532], [4.967, 3.49, 5.87], [1.839, 7.519, 5.775], [7.224, 8.135, 15.559], [8.409, 1.913, 5.747], [7.998, 6.759, 7.622], [3.024, 1.074, 8.108], [6.006, 5.221, 21.875], [7.118, 3.471, 21.584], [5.61, 9.513, 16.106], [9.839, 10.469, 21.387], [5.826, 6.674, 17.529], [7.448, 1.722, 23.398], [3.472, 1.171, 18.561], [4.639, 1.719, 23.35], [9.838, 3.464, 21.383], [3.342, 10.468, 22.973], [9.056, 0.741, 14.035], [1.869, 10.468, 21.581], [7.119, -0.026, 21.585], [-0.214, 0.004, 19.005], [0.754, 1.718, 21.864], [0.63, 0.415, 17.279], [0.756, 8.719, 21.866], [2.197, 8.72, 23.396], [2.197, 1.721, 23.39], [8.594, 3.469, 22.971], [0.756, 5.217, 21.865], [7.297, 1.786, 17.944], [5.797, 1.699, 19.642], [8.799, 1.345, 19.19], [6.007, 8.723, 21.873], [5.79, 8.658, 19.861], [9.78, 4.573, 15.616], [5.767, 5.42, 19.77], [4.59, 10.472, 21.39], [10.05, 7.116, 19.266], [1.584, 5.201, 17.588], [8.593, 10.471, 22.973], [7.45, 5.22, 23.401], [9.896, 3.257, 19.269], [9.891, 1.72, 23.343], [4.64, 5.22, 23.349], [1.868, 6.969, 21.583], [6.003, 1.722, 21.874], [0.536, 2.578, 15.186], [2.89, 6.419, 18.45], [3.342, 6.968, 22.975], [3.34, 3.469, 22.974], [4.619, 7.115, 19.047], [9.836, 6.968, 21.383], [4.64, 8.718, 23.346], [3.467, 2.781, 15.913], [2.197, 5.218, 23.395], [9.958, 8.814, 15.261], [7.907, 3.67, 18.612], [8.596, 6.969, 22.974], [7.45, 8.725, 23.4], [0.682, 1.727, 19.745], [3.94, 2.973, 19.333], [0.61, 8.771, 19.756], [4.589, 6.969, 21.39], [9.892, 5.217, 23.34], [4.589, 3.469, 21.391], [1.869, 3.47, 21.578], [9.892, 8.714, 23.342], [8.252, 5.696, 16.715], [9.131, 8.758, 18.005], [9.408, 6.421, 14.75], [6.2, 2.412, 16.318], [0.071, 7.537, 13.523], [0.352, 5.229, 19.657], [7.118, 6.972, 21.59], [2.167, 10.295, 12.681], [4.923, 10.318, 19.155], [4.974, 3.841, 17.923], [6.348, -0.026, 17.681], [1.418, 4.987, 15.554], [3.961, 10.4, 15.766], [5.77, 1.212, 11.636], [3.745, 4.542, 13.457], [2.599, 0.939, 16.538], [3.198, 1.709, 13.228], [10.342, 0.812, 15.315], [2.302, 3.454, 14.176], [8.6, 1.378, 16.49], [7.581, 1.936, 14.718], [2.298, 3.662, 18.642], [7.058, 5.449, 18.249], [4.2, 7.344, 11.84], [6.224, 0.264, 14.566], [5.05, 1.173, 13.182], [10.352, 3.894, 17.461], [1.524, 10.653, 14.837], [5.827, 2.95, 13.726], [8.172, 6.501, 19.231], [7.276, 7.242, 13.588], [4.305, 8.888, 17.869], [1.662, 8.533, 13.332], [0.07, 6.686, 17.354], [9.899, 2.27, 10.628], [8.967, 7.742, 16.368], [8.546, 3.622, 14.578]]}, "run_times": ["melt and quench of 2 cells with the learned potential PET-MAD, 64 runs (168 atoms): 2,104 to 5,550 s each on 4 vCPUs (AMD EPYC, Intel Xeon).", "r²SCAN relaxation, 128 runs (168 atoms): 101 to 1,248 s each on 16 vCPUs (AMD EPYC, Intel Xeon).", "HSE06 single point, 4 runs (168 atoms): 422 to 907 s each on 16 vCPUs (AMD EPYC, Intel Xeon)."]}